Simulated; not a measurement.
{"formula": "CaPd2Ag3", "space_group": "P6/mmm", "property": "relaxed structure and formation energy", "method": {"name": "r²SCAN", "program": "dft", "known_error": "On alloys and other crystals with few anions or none in our tests, it missed measured formation enthalpies by 0.05 eV per atom and volumes by 1.5% on average. Its competing phases and elements may have used any of our builds. Put on one zero, their energies agreed within 0.13 meV per atom in nine of ten, but about one magnetic run in fifty ended in another state."}, "notes": ["A learned potential took the relaxation's first steps, and DFT finished it. No distortion of lower symmetry was looked for, except any that an order of spins or orbitals brings, so the crystal may be unstable against one.", "The hull is built from a list of measured and predicted phases of these elements, in the same method. Most of those were relaxed by a learned potential and then loosely by DFT, which in a few left the potential's cell as it was.", "In our tests the cohesive energies of 22 transition metals missed by 0.4 eV per atom on average, and a compound carries its elements' errors in proportion.", "The states at the Fermi level are averaged over about 0.1 eV.", "The formation energy is relative to fcc Ca, fcc Pd (ferromagnetic in r²SCAN, unlike the real metal; the moments lower that metal by about 10 meV per Pd atom) and fcc Ag.", "Our list of phases has no other structure of this formula, so none was compared."], "structure": {"cell": {"a": 5.435, "c": 4.564}, "sites": [["Ca", "1a", 0, 0, 0], ["Pd", "2c", "1/3", "2/3", 0], ["Ag", "3g", 0.5, 0, 0.5]], "relaxed_in": "r²SCAN", "before_relaxation": {"source": "a calculated one from the Alexandria database", "space_group": "P6/mmm", "cell": {"a": 5.497, "c": 4.605}, "sites": [["Ca", "1a", 0, 0, 0], ["Pd", "2c", "1/3", "2/3", 0], ["Ag", "3g", 0.5, 0, 0.5]]}}, "values": {"formation_energy_eV_per_atom": -0.309, "energy_above_hull_meV_per_atom": 49, "cohesive_energy_eV_per_atom": 3.46, "band_gap_eV": 0.0, "states_at_fermi_level_per_eV_per_atom": 0.28, "unenhanced_sommerfeld_coefficient_mJ_per_K2_per_mol_of_atoms": 0.66, "density_g_per_cm3": 8.2, "volume_Å3_per_atom": 19.46, "magnetic_order": "none", "dimensions_of_bonding": 3, "is_polar": false, "nearest_neighbours_Å": {"Ag–Ag": 2.72, "Pd–Ag": 2.77, "Ca–Pd": 3.14}, "neighbours": {"Ca": "6 Pd at 3.14 Å and 12 Ag at 3.55 Å", "Pd": "6 Ag at 2.77 Å, 3 Ca at 3.14 Å and 3 Pd at 3.14 Å", "Ag": "4 Ag at 2.72 Å, 4 Pd at 2.77 Å and 4 Ca at 3.55 Å [distorted icosahedron]"}, "lowest_mixture_of_other_formulas": [{"formula": "CaPd2", "space_group": "Fd-3m", "share_of_atoms": 0.5, "formation_energy_eV_per_atom": -0.716, "structure_is_from": "the Materials Project"}, {"formula": "Ag", "share_of_atoms": 0.5}], "energy_above_that_mixture_meV_per_atom": 49}, "notes_on_the_results": {"notes": ["The relaxed crystal is itself among the listed phases, one built by analogy with a form of SrPd₂Ag₃.", "No lower state came from starting with parallel spins."]}, "run_times": {"relaxation_and_ground_state": ["The learned potential PET-MAD, first guess at the structure, which DFT may not use (6 atoms): 12 s on 4 vCPUs (AMD EPYC).", "r²SCAN single point, 5 runs (6 atoms): from 6 s (392 k-points, light settings) to 10 s (392 k-points, spin-polarised, light settings) on 4 vCPUs (AMD EPYC), summing to 43 s.", "r²SCAN relaxation (6 atoms, 392 k-points, 4 steps): 15 s on 4 vCPUs (AMD EPYC).", "r²SCAN single point with band energies (6 atoms, 441 k-points, bands at 166 k-points): 13 s on 4 vCPUs (AMD EPYC).", "Together these used 5.5 vCPU-minutes."]}}